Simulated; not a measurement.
{"formula": "ScRhO3", "space_group": "Pnma", "property": "Bader charges", "method": {"name": "r²SCAN, with Bader's analysis of the density", "program": "our DFT code", "known_error": "In our tests on over 100 crystals, our DFT code's and VASP's mean charges of an element differed by 0.01 e in the median, and by about 0.3 e at most, in perchlorates, where our DFT code's match a calculation with all the electrons."}, "notes": ["A Bader charge is not an oxidation state: in a salt it's usually smaller, and in an alloy it also counts how the atoms share the space.", "Our own script averages the atoms' charges, and gives any maximum of the density on a bond between two like atoms of a non-metal or metalloid to those atoms.", "The remaining notes are on the crystal's structure and ground state.", "In our tests on compounds of Rh, Ir, Pd, Pt or Au with oxygen or a halogen, the gap in r²SCAN was typically 30 to 50% narrower than HSE06's, which may itself be too wide."], "caution": "The crystal's structure or ground state is in some doubt; see the notes after the results.", "structure": {"cell": {"a": 5.48, "b": 7.48, "c": 5.061}, "sites": [["Sc", "4c", 0.082, 0.25, 0.4653], ["Rh", "4a", 0, 0, 0], ["O", "4c", 0.4304, 0.25, 0.6536], ["O", "8d", 0.1857, 0.5768, 0.6751]], "relaxed_in": "r²SCAN", "starting_structure": "a calculated one from the Materials Project"}, "values": {"mean_charges_e": {"Sc": 2.1, "Rh": 1.34, "O": -1.15}, "mean_basin_volumes_Å3": {"Sc": 8.4, "Rh": 11.4, "O": 10.7}}, "ground_state": {"method": "r²SCAN", "program": "our DFT code", "energy_above_hull_meV_per_atom": 22, "magnetic_order": "none"}, "notes_on_the_results": {"notes": ["The remaining notes are on the crystal's structure and ground state.", "Another structure of this formula, one from the Materials Project in space group P2_1/c, lies 20 meV per atom below the crystal."]}, "run_times": {"this_property": ["Our DFT code, r²SCAN single point with Bader charges (20 atoms, 200 k-points): 28 s on 4 vCPUs (AMD EPYC)."]}}